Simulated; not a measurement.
{"formula": "Zr5Al2Sb", "space_group": "I4/mcm", "property": "Mössbauer parameters", "of": {"nucleus": "121Sb"}, "method": {"name": "r²SCAN", "program": "dft", "known_error": "In our tests its isomer shifts missed 16 measured ones by 0.5 mm/s on average, and its quadrupole couplings missed 83 measured ones of various elements, three of them Sb's, by 10% in the median."}, "notes": ["The parameters are for atoms at rest. Velocities are for the γ ray of 37.13 keV. The coupling is eQVzz, for the ground level's tabulated quadrupole moment Q of −543 mb (Stone, IAEA, INDC(NDS)-0833, 2021).", "The isomer shift is against InSb, from the density at the nucleus by a straight line that is fitted to the measured shifts of 16 sites. In our tests that line put InSb itself at +0.47 mm/s, and not at zero. How well it ranks similar crystals hasn't been tested.", "Spin–orbit coupling is left out, which can move the gradients at and beside Sb. In our tests it moved some heavy elements' by next to nothing, and Bi's in Bi₂Se₃ by over half."], "values": {"sites": {"Sb": {"isomer_shift_mm_per_s": 2.31, "quadrupole_coupling_mm_per_s": -0.93, "Vzz_1e21_V_per_m2": 2.12, "asymmetry": 0, "Vzz_axis": "along c (towards a neighbouring Zr)"}}}, "structure": {"cell": {"a": 7.342, "c": 12.586}, "sites": [["Zr", "4c", 0, 0, 0], ["Zr", "16l", 0.1604, 0.6604, 0.1514], ["Al", "8h", 0.3684, 0.8684, 0], ["Sb", "4a", 0, 0, 0.25]], "relaxed_in": "r²SCAN", "starting_structure": "a calculated one from the Alexandria database"}, "ground_state": {"method": "r²SCAN", "program": "dft", "energy_above_hull_meV_per_atom": 43, "magnetic_order": "none"}, "notes_on_the_results": {"notes": ["By Löwdin's projections, Sb's valence shell holds 1.45 s and 3.72 p electrons, of which the p orbital along the axis of Vzz holds 1.25 electrons, and the two across it 1.24 each on average. These counts move charge from anions to cations, so they compare only between sites with like neighbours, and to about 0.03 electron. In our tests an imbalance of under 0.2 electron followed the gradient poorly. In a few test crystals an s electron was worth about −19 mm/s of shift, and a p electron +1."]}, "run_times": {"this_property": ["r²SCAN single point with electric field gradients (16 atoms, 600 k-points): 9 s on 16 vCPUs (AMD EPYC).", "r²SCAN single point with electric field gradients (16 atoms, 245 k-points): 19 s on 4 vCPUs (AMD EPYC).", "r²SCAN single point (16 atoms, 245 k-points): 29 s on 4 vCPUs (AMD EPYC).", "Together these used 5.6 vCPU-minutes."]}}